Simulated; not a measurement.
{"material": "amorphous SiO₂/largely crystalline HfO₂ with an oxide layer of 50% Ca and 50% Sc", "family": "dipole layers between amorphous silica and largely crystalline hafnia", "design": {"dopant": "Sc", "codopant": "Ca", "share": 50}, "added_cations_1e14_per_cm2": {"Ca": 3.63, "Sc": 3.63}, "method": "Learned potentials made this structure. NEP89 quenched the two films, and PET-MAD relaxed them, and then, with every mass set to 25 u, melted the middle of the stack at 5000 K, held it at 3200 K for 4.5 ps, cooled it to 1400 K in 9 ps and then to 100 K, and relaxed it. r²SCAN at 500 eV (PAW, Γ point, dipole correction) then relaxed it for up to 12 steps, towards 0.12 eV/Å. Atoms tagged 0 stayed where the potentials put them, and those tagged 2 moved as one body. The undoped stacks' and crystalline oxides' values were calculated beforehand in the DFT code, with the same PAW files. A threshold shift is the vacuum step of a blank, which is the same stack with a layer of HfO₂, less this stack's.", "check_against_measurements": "This method missed its check: for six elements, differences between mean shifts were 0.32 V off, where 0.25 was allowed and predicting no change gives 0.44. That supports a large change's direction, and not its size. The other quantities are unchecked. No measured shift was compared for Ca. Measured with Sc alone, in other stacks: −0.05 V for a whole film of its oxide, with fixed charge taken out (Adachi et al., ECS Transactions 11(4), 157, 2007).", "limits": "There is no silicon channel, gate metal or fixed charge, and the layer was put at the interface by hand. The potentials have no explicit long-range electrostatics. PET-MAD's energies favour large dipoles more than r²SCAN's do, so it probably exaggerates differences between layers. The slab's free faces can set its gap. The melt's height is fixed by an assumed volume for each oxide, which the added thickness mostly repeats.", "note": "This is one small glass. Its step scatters from glass to glass by 0.6 to 1.2 V, depending on the layer, so only the mean of many is a prediction. A state's shares are as the DFT code divides it among the atoms, and another division would give other shares.", "zero_of_the_shifts": "The blank only adds HfO₂ to HfO₂, which should shift nothing, yet its vacuum step lies 0.26 ± 0.05 V from that of the stack with no layer, for an unknown cause. So the zero of these shifts is unsure by about that much, and those from the blank were mostly more negative than the measured ones.", "threshold_shift_of_all_cells_V": {"mean": -0.496, "standard_error": 0.076, "cells": 128, "mean_from_the_stack_with_no_layer": -0.231}, "r2SCAN": {"vacuum_step_hafnia_less_silica_eV": -1.098, "slab_gap_eV": 4.067, "highest_filled_state_shares": {"O": 0.95, "Si": 0.0, "Hf": 0.04, "Ca": 0.0, "Sc": 0.01}, "lowest_empty_state_shares": {"O": 0.49, "Si": 0.04, "Hf": 0.08, "Ca": 0.28, "Sc": 0.11}, "threshold_shift_V": -0.316, "largest_force_left_eV_per_angstrom": 0.097, "dopants": {"Ca": {"effective_coordination_number": 4.77, "oxygen_bond_angstrom": 2.339, "share_of_its_oxygens_on_Si": 0.37, "share_of_its_oxygens_on_Hf": 0.79}, "Sc": {"effective_coordination_number": 4.91, "oxygen_bond_angstrom": 2.063, "share_of_its_oxygens_on_Si": 0.28, "share_of_its_oxygens_on_Hf": 0.78}}, "Si_O_Si_bridges": 43, "oxygens_on_one_Si": 10, "O_O_bonds": 0}, "structure_from_the_learned_potentials": {"cell_angstrom": [10.5, 10.5, 29.0], "elements": "O O O O O Si Si O Si Si Si O Si Si O O O Si O Si Si O O Si Si Si O O O O O Si O O O O O O O O Si O O O Si O O O O O O O O Si O O O Si Si O Si Si Si O Si O Si O O O O O Hf O O O Hf O Hf O O O O O O O Hf O O O Hf Hf O O O O Hf O O O O O O Hf Hf O Hf O Hf O O Hf O O Hf Hf O O Hf O Hf O Hf O Hf O Hf O O Hf O Hf O O Hf O O O O O O O Hf Hf Ca O Sc O Sc O O Sc O Ca O O O O Ca Sc O Ca", "tags": "101011000000111100101101001100010011001110100001010111001011010010110110211222221212112212212221212111111112222111222112211211122212121221211211111111111111111111", "positions_angstrom": [[9.688, 7.499, 10.576], [6.463, 9.793, 5.452], [8.931, 2.684, 15.568], [7.145, 3.904, 5.832], [4.624, 3.425, 13.869], [9.339, 0.806, 9.219], [5.062, 9.721, 6.29], [4.737, 3.018, 6.376], [2.286, 0.317, 6.369], [1.471, 7.931, 7.638], [6.609, 5.971, 8.725], [3.157, 4.156, 8.105], [1.852, 5.24, 12.047], [9.516, 6.12, 11.359], [1.273, 8.218, 9.257], [1.86, 4.051, 13.136], [5.326, 6.929, 8.35], [5.747, 4.28, 6.567], [2.836, 6.344, 12.698], [3.699, 2.698, 7.565], [0.3, 8.737, 10.5], [4.743, 2.339, 11.596], [3.79, 0.089, 5.733], [5.779, 2.823, 12.871], [8.681, 3.822, 6.4], [6.807, 9.943, 8.719], [9.962, 10.058, 9.994], [4.129, 8.094, 11.15], [4.597, 8.189, 6.18], [6.177, 4.528, 8.118], [0.676, 4.201, 8.744], [3.98, 1.75, 10.266], [8.748, 3.639, 8.02], [8.982, 10.395, 5.512], [0.353, 5.87, 12.289], [6.676, 5.848, 10.309], [1.889, 9.407, 7.081], [8.011, 6.479, 8.004], [9.738, 2.225, 9.944], [7.697, 0.722, 9.209], [2.145, 3.968, 9.376], [4.516, 2.015, 8.784], [5.606, 8.746, 15.801], [9.978, 0.842, 7.728], [9.97, 1.032, 6.113], [5.452, 10.163, 7.829], [8.366, 7.775, 5.689], [2.509, 2.55, 10.212], [2.732, 6.909, 7.386], [0.876, 9.053, 11.959], [0.962, 0.732, 5.505], [10.334, 10.319, 16.093], [3.935, 0.149, 10.505], [4.167, 7.283, 12.546], [9.45, 2.54, 5.753], [2.49, 1.681, 7.243], [5.522, 6.381, 12.617], [7.912, 9.303, 6.03], [4.99, 9.463, 10.989], [6.236, 9.155, 9.985], [9.066, 6.73, 6.744], [6.746, 5.618, 11.902], [4.341, 6.862, 7.04], [4.889, 5.607, 6.136], [3.419, 0.738, 16.054], [9.337, 5.275, 6.062], [9.717, 3.713, 9.295], [5.677, 9.867, 12.35], [0.046, 7.358, 7.074], [2.314, 5.082, 10.528], [9.326, 4.809, 10.41], [7.828, 9.237, 7.664], [9.515, 9.439, 22.008], [1.746, 9.283, 19.059], [4.048, 0.534, 17.562], [0.128, 0.689, 21.729], [6.846, 7.688, 23.1], [5.695, 2.439, 23.539], [4.256, 2.437, 22.019], [2.887, 9.43, 23.481], [8.459, 4.96, 17.468], [0.443, 5.939, 23.545], [1.532, 7.522, 15.222], [5.696, 5.942, 23.539], [6.652, 1.679, 13.536], [6.754, 5.375, 19.453], [6.847, 4.19, 23.105], [2.886, 5.934, 23.493], [4.159, 9.447, 19.85], [0.128, 4.187, 21.732], [9.512, 2.439, 22.011], [2.977, 7.642, 19.357], [2.85, 0.687, 21.534], [5.375, 4.187, 21.723], [2.886, 2.429, 23.498], [4.066, 8.245, 13.808], [9.514, 5.939, 22.008], [1.386, 1.221, 18.392], [0.443, 2.436, 23.548], [6.133, 3.974, 16.112], [3.976, 2.416, 19.918], [9.321, 7.884, 17.548], [9.274, 1.08, 17.942], [3.003, 0.618, 19.364], [7.954, 4.432, 15.699], [6.847, 9.555, 19.655], [7.527, 8.029, 16.052], [5.377, 7.685, 21.713], [4.258, 5.935, 22.018], [2.853, 7.675, 21.533], [8.134, 2.443, 23.477], [8.073, 7.883, 19.37], [3.936, 7.94, 17.657], [4.019, 5.839, 19.924], [1.595, 7.684, 23.118], [1.593, 4.184, 23.124], [8.103, 4.189, 21.52], [9.307, 6.127, 19.786], [4.214, 3.936, 15.866], [8.103, 0.693, 21.52], [6.844, 0.69, 23.102], [0.343, 5.0, 16.033], [0.138, 10.056, 18.074], [8.134, 9.44, 23.469], [8.445, 4.163, 19.394], [9.178, 2.379, 20.027], [10.354, 5.974, 17.76], [2.85, 4.177, 21.54], [0.444, 9.437, 23.546], [4.26, 9.435, 22.011], [6.802, 2.732, 19.132], [1.595, 0.685, 23.12], [1.572, 6.426, 18.63], [0.131, 7.69, 21.724], [5.268, 4.14, 19.326], [5.695, 9.439, 23.532], [8.135, 5.943, 23.472], [9.395, 9.505, 19.714], [8.105, 7.687, 21.517], [2.545, 9.892, 15.737], [6.75, 7.712, 17.886], [5.373, 0.689, 21.717], [7.806, 0.883, 19.316], [3.491, 7.995, 15.7], [2.954, 2.102, 13.318], [4.457, 0.816, 14.829], [5.549, 9.395, 18.046], [3.441, 5.734, 15.495], [8.478, 0.768, 16.064], [3.942, 4.065, 17.826], [8.219, 6.158, 12.333], [1.571, 5.671, 14.7], [2.698, 2.253, 15.833], [2.123, 4.262, 19.432], [7.866, 6.362, 15.119], [7.947, 9.638, 14.872], [6.98, 0.242, 17.382], [0.042, 4.138, 18.604], [0.374, 2.68, 16.866], [6.033, 10.274, 14.162], [6.693, 4.051, 12.319], [0.595, 9.227, 14.201]]}, "structure_after_r2SCAN": {"cell_angstrom": [10.5, 10.5, 29.0], "elements": "O O O O O Si Si O Si Si Si O Si Si O O O Si O Si Si O O Si Si Si O O O O O Si O O O O O O O O Si O O O Si O O O O O O O O Si O O O Si Si O Si Si Si O Si O Si O O O O O Hf O O O Hf O Hf O O O O O O O Hf O O O Hf Hf O O O O Hf O O O O O O Hf Hf O Hf O Hf O O Hf O O Hf Hf O O Hf O Hf O Hf O Hf O Hf O O Hf O Hf O O Hf O O O O O O O Hf Hf Ca O Sc O Sc O O Sc O Ca O O O O Ca Sc O Ca", "tags": "101011000000111100101101001100010011001110100001010111001011010010110110211222221212112212212221212111111112222111222112211211122212121221211211111111111111111111", "positions_angstrom": [[9.628, 7.508, 10.497], [6.463, 9.793, 5.452], [8.835, 2.949, 15.488], [7.145, 3.904, 5.832], [4.528, 3.558, 13.804], [9.324, 0.818, 9.212], [5.062, 9.721, 6.29], [4.737, 3.018, 6.376], [2.286, 0.317, 6.369], [1.471, 7.931, 7.638], [6.609, 5.971, 8.725], [3.157, 4.156, 8.105], [1.828, 5.307, 12.025], [9.479, 6.15, 11.314], [1.257, 8.218, 9.251], [1.788, 4.162, 13.151], [5.326, 6.929, 8.35], [5.747, 4.28, 6.567], [2.803, 6.422, 12.658], [3.699, 2.698, 7.565], [0.254, 8.733, 10.472], [4.735, 2.375, 11.587], [3.79, 0.089, 5.733], [5.713, 2.912, 12.879], [8.681, 3.822, 6.4], [6.807, 9.943, 8.719], [9.932, 10.058, 9.967], [4.123, 8.136, 11.119], [4.597, 8.189, 6.18], [6.177, 4.528, 8.118], [0.676, 4.201, 8.744], [3.977, 1.766, 10.268], [8.748, 3.639, 8.02], [8.982, 10.395, 5.512], [0.328, 5.946, 12.226], [6.661, 5.874, 10.306], [1.889, 9.407, 7.081], [8.011, 6.479, 8.004], [9.735, 2.229, 9.945], [7.682, 0.744, 9.184], [2.145, 3.976, 9.375], [4.516, 2.015, 8.784], [5.493, 8.958, 15.747], [9.978, 0.842, 7.728], [9.97, 1.032, 6.113], [5.452, 10.163, 7.829], [8.366, 7.775, 5.689], [2.504, 2.562, 10.209], [2.732, 6.909, 7.386], [0.796, 9.032, 11.941], [0.962, 0.732, 5.505], [10.225, 10.621, 16.026], [3.936, 0.168, 10.484], [4.134, 7.355, 12.529], [9.45, 2.54, 5.753], [2.49, 1.681, 7.243], [5.498, 6.46, 12.616], [7.912, 9.303, 6.03], [4.995, 9.497, 10.975], [6.248, 9.16, 9.984], [9.066, 6.73, 6.744], [6.712, 5.68, 11.9], [4.341, 6.862, 7.04], [4.889, 5.607, 6.136], [3.298, 0.941, 15.977], [9.337, 5.275, 6.062], [9.715, 3.715, 9.294], [5.68, 9.928, 12.325], [0.046, 7.358, 7.074], [2.313, 5.097, 10.519], [9.303, 4.814, 10.398], [7.828, 9.237, 7.664], [9.343, 9.728, 21.938], [1.607, 9.57, 18.981], [3.921, 0.775, 17.488], [-0.044, 0.978, 21.658], [6.674, 7.978, 23.029], [5.523, 2.728, 23.468], [4.084, 2.726, 21.949], [2.715, 9.72, 23.411], [8.308, 5.21, 17.394], [0.271, 6.228, 23.474], [1.412, 7.74, 15.137], [5.524, 6.231, 23.468], [6.588, 1.799, 13.597], [6.611, 5.654, 19.39], [6.675, 4.479, 23.034], [2.714, 6.223, 23.422], [4.012, 9.727, 19.784], [-0.044, 4.476, 21.662], [9.34, 2.728, 21.941], [2.831, 7.923, 19.283], [2.678, 0.976, 21.463], [5.204, 4.476, 21.652], [2.715, 2.718, 23.427], [4.003, 8.343, 13.765], [9.342, 6.228, 21.937], [1.25, 1.51, 18.335], [0.271, 2.725, 23.478], [6.045, 4.273, 15.949], [3.816, 2.701, 19.843], [9.188, 8.166, 17.469], [9.133, 1.367, 17.857], [2.866, 0.898, 19.29], [7.886, 4.701, 15.602], [6.705, 9.839, 19.592], [7.436, 8.256, 16.021], [5.205, 7.974, 21.643], [4.086, 6.224, 21.948], [2.681, 7.964, 21.462], [7.962, 2.732, 23.406], [7.937, 8.172, 19.313], [3.817, 8.197, 17.601], [3.856, 6.12, 19.847], [1.423, 7.973, 23.048], [1.422, 4.473, 23.054], [7.931, 4.478, 21.449], [9.166, 6.415, 19.704], [4.121, 4.169, 15.781], [7.931, 0.982, 21.449], [6.672, 0.979, 23.032], [0.163, 5.262, 15.951], [0.005, 10.355, 18.006], [7.962, 9.729, 23.399], [8.298, 4.445, 19.32], [9.033, 2.659, 19.947], [10.21, 6.25, 17.691], [2.679, 4.466, 21.47], [0.272, 9.726, 23.475], [4.088, 9.724, 21.94], [6.654, 3.01, 19.066], [1.424, 0.974, 23.05], [1.443, 6.72, 18.509], [-0.041, 7.979, 21.654], [5.13, 4.422, 19.268], [5.524, 9.728, 23.462], [7.963, 6.232, 23.401], [9.255, 9.801, 19.642], [7.933, 7.976, 21.446], [2.419, 10.088, 15.692], [6.621, 7.975, 17.848], [5.202, 0.978, 21.647], [7.665, 1.17, 19.241], [3.375, 8.189, 15.645], [2.856, 2.232, 13.295], [4.3, 0.95, 14.715], [5.42, 9.662, 17.986], [3.306, 5.948, 15.44], [8.339, 1.043, 15.984], [3.852, 4.323, 17.731], [8.2, 6.191, 12.313], [1.432, 5.89, 14.631], [2.621, 2.469, 15.76], [2.005, 4.538, 19.338], [7.841, 6.638, 15.043], [7.859, 9.843, 14.859], [6.832, 0.535, 17.31], [-0.083, 4.432, 18.534], [0.242, 2.943, 16.801], [5.932, 10.405, 14.147], [6.65, 4.122, 12.328], [0.441, 9.446, 14.165]]}, "run_times": ["melt and quench of 2 cells with the learned potential PET-MAD, 64 runs (162 atoms): 2,606 to 8,072 s each on 4 vCPUs (AMD EPYC, Intel Xeon).", "r²SCAN relaxation, 128 runs (162 atoms): 84 to 991 s each on 16 vCPUs (AMD EPYC, Intel Xeon).", "HSE06 single point, 4 runs (162 atoms): 425 to 813 s each on 16 vCPUs (AMD EPYC, Intel Xeon)."]}